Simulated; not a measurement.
{"formula": "Sm6TcO12", "space_group": "R-3", "property": "band gap", "method": {"name": "HSE06, without phonons or spin–orbit coupling", "program": "our DFT code", "known_error": "In our one test on a magnet of a 4d or 5d metal HSE06's gap was about 2 eV wider than the measured one, and in 44 magnetic insulators of 3d metals it missed by 0.7 eV on average."}, "notes": ["Real 4f levels can lie within the gap, and absorb light below it.", "An atomic sphere holds only a third to three quarters of a 4d or 5d ion's spin.", "Coordinates of k are in the reciprocal axes of the conventional cell.", "The remaining notes are on the crystal's structure and ground state.", "Sm is calculated as trivalent, with its 4f electrons held in the core, so their moment and levels are left out. Its PAW file is pslibrary's, regenerated with an added f projector that was set by agreement with VASP.", "Sm's empty 4f level may really lie below the conduction band, and narrow the gap.", "r²SCAN can choose the wrong magnetic order, or give one to a crystal that really has none."], "caution": "Some of these results are doubtful; see the notes after them.", "structure": {"cell": {"a": 9.974, "c": 9.561}, "sites": [["Sm", "18f", 0.0457, 0.2569, 0.645], ["Tc", "3a", 0, 0, 0], ["O", "18f", 0.0361, 0.2254, 0.4026], ["O", "18f", 0.0406, 0.1812, 0.8918]], "relaxed_in": "r²SCAN", "starting_structure": "a calculated one from the Open Quantum Materials Database"}, "values": {"band_gap_eV": 1.62, "gap_type": "direct", "valence_top_at": "zone-boundary point k = (0.5, 0, 0.5)", "conduction_bottom_at": "zone-boundary point k = (0.5, 0, 0.5)", "least_direct_gap_eV": 1.62, "sizes_of_the_largest_moments_within_atomic_spheres_μB": {"Tc": 0.58}}, "ground_state": {"method": "r²SCAN", "program": "our DFT code", "energy_above_hull_meV_per_atom": 6, "band_gap_eV": 0.36, "magnetic_order_without_4f_moments": "ferromagnetic", "kind_of_order_is_decided_in_this_method": false}, "notes_on_the_results": {"notes": ["Both edges belong to the majority spin.", "HSE06 can hold up moments and open a false gap in a compound of a 4d or 5d metal that is really a metal, as many ruthenates and molybdates are.", "The remaining notes are on the crystal's structure and ground state.", "The magnetic order is undecided, since the lowest states are too close to rank with confidence."]}, "run_times": {"this_property": ["Our DFT code, HSE06 single point with band energies (19 atoms, 54 k-points, bands at 2 k-points, spin-polarised): 5.1 min on 16 vCPUs (Intel Xeon)."]}}